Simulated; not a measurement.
{"material": "amorphous SiO₂/largely crystalline HfO₂ with an oxide layer of 75% Po and 25% Ta", "family": "dipole layers between amorphous silica and largely crystalline hafnia", "design": {"dopant": "Po", "codopant": "Ta", "share": 25}, "added_cations_1e14_per_cm2": {"Po": 5.44, "Ta": 1.81}, "method": "Learned potentials made this structure. NEP89 quenched the two films, and PET-MAD relaxed them, and then, with every mass set to 25 u, melted the middle of the stack at 5000 K, held it at 3200 K for 4.5 ps, cooled it to 1400 K in 9 ps and then to 100 K, and relaxed it. r²SCAN at 500 eV (PAW, Γ point, dipole correction) then relaxed it for up to 12 steps, towards 0.12 eV/Å. Atoms tagged 0 stayed where the potentials put them, and those tagged 2 moved as one body. The undoped stacks' and crystalline oxides' values were calculated beforehand in the DFT code, with the same PAW files. A threshold shift is the vacuum step of a blank, which is the same stack with a layer of HfO₂, less this stack's.", "check_against_measurements": "This method missed its check: for six elements, differences between mean shifts were 0.32 V off, where 0.25 was allowed and predicting no change gives 0.44. That supports a large change's direction, and not its size. The other quantities are unchecked. No measured shift was compared for Po.", "limits": "There is no silicon channel, gate metal or fixed charge, and the layer was put at the interface by hand. The potentials have no explicit long-range electrostatics. PET-MAD's energies favour large dipoles more than r²SCAN's do, so it probably exaggerates differences between layers. The slab's free faces can set its gap. The melt's height is fixed by an assumed volume for each oxide, which the added thickness mostly repeats.", "note": "This is one small glass. Its step scatters from glass to glass by 0.6 to 1.2 V, depending on the layer, so only the mean of many is a prediction. A state's shares are as the DFT code divides it among the atoms, and another division would give other shares.", "zero_of_the_shifts": "The blank only adds HfO₂ to HfO₂, which should shift nothing, yet its vacuum step lies 0.26 ± 0.05 V from that of the stack with no layer, for an unknown cause. So the zero of these shifts is unsure by about that much, and those from the blank were mostly more negative than the measured ones.", "threshold_shift_of_all_cells_V": {"mean": -0.857, "standard_error": 0.063, "cells": 126, "mean_from_the_stack_with_no_layer": -0.587}, "r2SCAN": {"vacuum_step_hafnia_less_silica_eV": -0.023, "slab_gap_eV": 1.821, "highest_filled_state_shares": {"O": 0.95, "Si": 0.0, "Hf": 0.05, "Po": 0.0, "Ta": 0.0}, "lowest_empty_state_shares": {"O": 0.43, "Si": 0.03, "Hf": 0.0, "Po": 0.54, "Ta": 0.0}, "threshold_shift_V": -1.882, "largest_force_left_eV_per_angstrom": 0.076, "dopants": {"Po": {"effective_coordination_number": 3.53, "oxygen_bond_angstrom": 2.051, "share_of_its_oxygens_on_Si": 0.43, "share_of_its_oxygens_on_Hf": 0.38}, "Ta": {"effective_coordination_number": 6.07, "oxygen_bond_angstrom": 2.014, "share_of_its_oxygens_on_Si": 0.0, "share_of_its_oxygens_on_Hf": 0.85}}, "Si_O_Si_bridges": 42, "oxygens_on_one_Si": 12, "O_O_bonds": 0}, "structure_from_the_learned_potentials": {"cell_angstrom": [10.5, 10.5, 30.0], "elements": "O O O O O Si O Si O O O O Si O Si O Si O Si O O O O Si O Si Si Si O Si O O O Si O Si Si O Si Si O O Si O O Si O Si O O O O O O O Si Si O O O O Si O O O O O O Si O O Si O Hf O O O O Hf Hf O O Hf O O Hf O O Hf O Hf O O O O O Hf O Hf O O O O O O O Hf O O O Hf Hf Hf O O Hf O Hf Hf O O O Hf Hf Hf O O O O O O Hf Hf Hf O O Hf O O O O O O Hf O Po O O O Po O O O O O Po O O Ta Po O O O O Po Ta O Po O", "tags": "0001011101010110011000000001011011100000001011011100110001011111101111011222212112112211212122221211222212212112211212122211112221121112111112121111111111111111111111111", "positions_angstrom": [[1.98, 3.914, 8.066], [7.871, 2.614, 8.184], [5.545, 5.747, 6.688], [2.844, 9.627, 10.674], [4.013, 0.08, 6.108], [0.661, 3.749, 13.154], [3.628, 4.784, 10.676], [2.208, 5.364, 11.16], [9.98, 6.447, 5.307], [1.64, 1.982, 17.152], [4.756, 4.007, 8.456], [8.617, 8.971, 15.642], [0.583, 4.335, 8.796], [6.032, 9.184, 10.631], [3.346, 8.168, 11.193], [0.914, 9.46, 9.046], [7.845, 2.907, 6.569], [1.887, 4.668, 12.599], [2.023, 0.021, 9.624], [8.814, 4.104, 6.048], [8.344, 1.584, 5.734], [6.611, 7.559, 8.366], [1.002, 4.284, 5.653], [5.262, 9.753, 6.724], [1.362, 9.98, 6.532], [8.335, 0.04, 6.256], [10.143, 5.045, 6.147], [7.608, 3.669, 17.426], [5.351, 8.254, 6.101], [8.226, 4.577, 13.28], [10.398, 10.29, 12.06], [2.798, 0.661, 8.36], [9.836, 4.692, 13.012], [7.26, 9.926, 11.321], [0.412, 2.395, 12.364], [9.176, 7.733, 5.945], [5.084, 4.227, 6.886], [10.095, 8.07, 7.242], [2.203, 3.553, 6.478], [0.196, 9.522, 7.597], [6.27, 3.27, 6.318], [4.989, 9.603, 8.311], [6.3, 2.356, 12.259], [9.394, 0.018, 7.511], [9.036, 1.691, 10.651], [5.034, 4.304, 10.03], [2.123, 1.965, 6.173], [7.638, 5.604, 10.676], [0.877, 9.725, 15.962], [8.368, 4.225, 10.224], [6.756, 10.362, 6.596], [8.835, 9.25, 5.327], [7.504, 5.65, 12.306], [2.183, 6.995, 11.268], [10.26, 2.956, 8.969], [2.582, 0.539, 6.761], [6.294, 7.138, 6.818], [9.421, 6.793, 17.086], [7.734, 7.048, 6.137], [7.99, 4.96, 14.82], [7.63, 3.128, 12.833], [10.469, 1.238, 11.347], [4.309, 7.6, 9.988], [0.903, 3.345, 14.694], [1.237, 1.213, 10.332], [10.331, 5.324, 7.749], [5.651, 3.056, 10.915], [0.954, 5.024, 10.196], [8.773, 2.831, 9.521], [7.933, 8.965, 12.493], [3.7, 4.014, 6.07], [5.54, 8.431, 9.298], [3.368, 10.367, 19.205], [1.776, 7.403, 23.166], [5.273, 0.72, 24.693], [0.025, 1.034, 22.867], [5.272, 3.527, 24.631], [10.39, 5.435, 19.21], [8.776, 2.153, 23.161], [1.793, 1.092, 19.348], [8.632, 2.359, 21.058], [1.773, 0.721, 24.688], [3.531, 3.671, 20.547], [7.17, 5.146, 17.92], [5.277, 8.78, 24.64], [5.276, 7.404, 23.17], [5.202, 2.432, 21.089], [6.691, 2.908, 16.269], [3.526, 10.069, 24.265], [8.976, 7.537, 21.003], [0.027, 10.071, 24.263], [2.011, 2.232, 21.026], [3.525, 1.035, 22.873], [8.776, 5.968, 24.691], [5.27, 5.967, 24.693], [7.029, 8.812, 22.688], [8.542, 6.439, 19.079], [0.025, 6.287, 22.871], [3.411, 8.914, 20.481], [4.59, 4.648, 16.947], [1.774, 5.967, 24.686], [3.525, 6.288, 22.871], [1.772, 3.528, 24.626], [7.024, 6.288, 22.878], [9.066, 10.137, 20.927], [3.518, 3.557, 22.676], [0.022, 4.816, 24.256], [7.504, 2.698, 18.729], [0.025, 8.808, 22.685], [8.395, 4.881, 20.499], [9.869, 9.013, 17.291], [3.521, 4.817, 24.257], [5.274, 2.153, 23.164], [9.203, 3.739, 16.998], [1.733, 4.799, 20.822], [7.026, 10.07, 24.269], [10.484, 2.39, 19.328], [1.774, 2.152, 23.157], [6.864, 3.516, 20.575], [1.778, 8.778, 24.635], [8.774, 3.529, 24.63], [0.02, 3.558, 22.672], [10.295, 3.898, 20.564], [1.732, 6.287, 19.4], [0.997, 1.346, 15.371], [0.648, 7.98, 18.793], [7.023, 3.562, 22.678], [7.025, 1.038, 22.88], [8.777, 8.78, 24.643], [5.338, 4.797, 20.125], [6.126, 5.502, 10.105], [7.023, 4.818, 24.262], [7.175, 8.899, 20.483], [8.757, 1.004, 19.39], [6.955, 0.123, 19.642], [8.78, 0.721, 24.69], [5.12, 6.137, 18.478], [1.684, 7.571, 21.028], [3.208, 4.974, 18.804], [1.451, 4.91, 17.006], [9.649, 1.172, 14.777], [3.534, 8.811, 22.683], [6.654, 7.139, 19.411], [8.776, 7.407, 23.171], [8.487, 6.889, 10.254], [5.298, 7.975, 14.999], [3.306, 8.317, 15.489], [1.517, 10.068, 20.865], [8.759, 0.431, 17.314], [9.56, 8.423, 11.299], [2.301, 0.471, 14.099], [5.262, 8.418, 21.07], [8.469, 9.72, 10.185], [6.755, 0.837, 11.888], [5.809, 9.835, 15.224], [1.959, 9.013, 14.166], [3.586, 7.372, 19.16], [8.648, 8.558, 18.841], [0.013, 8.961, 20.459], [7.889, 0.335, 15.444], [3.315, 2.554, 18.838], [0.061, 10.364, 18.866], [3.579, 2.874, 15.608], [3.728, 8.409, 12.756], [5.291, 3.828, 15.069], [2.844, 3.62, 17.287], [5.27, 2.355, 13.503], [10.064, 5.232, 15.931], [5.467, 7.296, 16.85]]}, "structure_after_r2SCAN": {"cell_angstrom": [10.5, 10.5, 30.0], "elements": "O O O O O Si O Si O O O O Si O Si O Si O Si O O O O Si O Si Si Si O Si O O O Si O Si Si O Si Si O O Si O O Si O Si O O O O O O O Si Si O O O O Si O O O O O O Si O O Si O Hf O O O O Hf Hf O O Hf O O Hf O O Hf O Hf O O O O O Hf O Hf O O O O O O O Hf O O O Hf Hf Hf O O Hf O Hf Hf O O O Hf Hf Hf O O O O O O Hf Hf Hf O O Hf O O O O O O Hf O Po O O O Po O O O O O Po O O Ta Po O O O O Po Ta O Po O", "tags": "0001011101010110011000000001011011100000001011011100110001011111101111011222212112112211212122221211222212212112211212122211112221121112111112121111111111111111111111111", "positions_angstrom": [[1.98, 3.914, 8.066], [7.871, 2.614, 8.184], [5.545, 5.747, 6.688], [2.855, 9.634, 10.68], [4.013, 0.08, 6.108], [0.668, 3.738, 13.157], [3.602, 4.827, 10.67], [2.177, 5.399, 11.156], [9.98, 6.447, 5.307], [1.578, 1.909, 17.167], [4.756, 4.007, 8.456], [8.82, 8.868, 15.496], [0.583, 4.335, 8.796], [6.008, 9.138, 10.632], [3.35, 8.162, 11.192], [0.914, 9.46, 9.046], [7.845, 2.907, 6.569], [1.846, 4.723, 12.598], [2.029, 0.011, 9.626], [8.814, 4.104, 6.048], [8.344, 1.584, 5.734], [6.611, 7.559, 8.366], [1.002, 4.284, 5.653], [5.262, 9.753, 6.724], [1.362, 9.98, 6.532], [8.335, 0.04, 6.256], [10.143, 5.045, 6.147], [7.539, 3.532, 17.433], [5.351, 8.254, 6.101], [8.187, 4.54, 13.314], [10.386, 10.292, 12.028], [2.798, 0.661, 8.36], [9.806, 4.635, 13.078], [7.199, 9.944, 11.309], [0.435, 2.418, 12.307], [9.176, 7.733, 5.945], [5.084, 4.227, 6.886], [10.095, 8.07, 7.242], [2.203, 3.553, 6.478], [0.196, 9.522, 7.597], [6.27, 3.27, 6.318], [4.989, 9.603, 8.311], [6.23, 2.365, 12.256], [9.394, 0.018, 7.511], [9.027, 1.696, 10.644], [5.009, 4.336, 10.031], [2.123, 1.965, 6.173], [7.63, 5.61, 10.699], [1.007, 9.644, 15.997], [8.355, 4.236, 10.213], [6.756, 10.362, 6.596], [8.835, 9.25, 5.327], [7.501, 5.632, 12.328], [2.139, 7.027, 11.238], [10.26, 2.956, 8.969], [2.582, 0.539, 6.761], [6.294, 7.138, 6.818], [9.404, 6.658, 17.085], [7.734, 7.048, 6.137], [7.928, 4.912, 14.843], [7.58, 3.105, 12.825], [10.469, 1.246, 11.325], [4.27, 7.59, 9.943], [0.982, 3.29, 14.663], [1.23, 1.208, 10.307], [10.331, 5.324, 7.749], [5.601, 3.091, 10.919], [0.931, 5.033, 10.19], [8.771, 2.842, 9.52], [7.864, 9.049, 12.544], [3.7, 4.014, 6.07], [5.516, 8.412, 9.287], [3.251, 10.227, 19.153], [1.698, 7.276, 23.172], [5.195, 0.593, 24.7], [-0.053, 0.906, 22.873], [5.194, 3.4, 24.638], [10.324, 5.287, 19.195], [8.698, 2.026, 23.167], [1.72, 0.974, 19.361], [8.56, 2.228, 21.045], [1.695, 0.593, 24.695], [3.471, 3.544, 20.585], [7.145, 5.023, 17.902], [5.199, 8.653, 24.646], [5.198, 7.277, 23.176], [5.128, 2.324, 21.088], [6.628, 2.789, 16.252], [3.448, 9.941, 24.271], [8.93, 7.424, 20.971], [-0.051, 9.943, 24.269], [1.941, 2.122, 21.023], [3.447, 0.907, 22.88], [8.698, 5.84, 24.697], [5.193, 5.839, 24.699], [6.951, 8.685, 22.694], [8.499, 6.326, 19.1], [-0.053, 6.159, 22.877], [3.336, 8.812, 20.472], [4.52, 4.56, 16.963], [1.696, 5.839, 24.693], [3.447, 6.16, 22.877], [1.694, 3.4, 24.632], [6.947, 6.161, 22.884], [8.994, 10.02, 20.909], [3.441, 3.429, 22.682], [-0.055, 4.689, 24.262], [7.423, 2.566, 18.729], [-0.053, 8.68, 22.691], [8.329, 4.757, 20.504], [9.866, 8.884, 17.323], [3.443, 4.69, 24.263], [5.196, 2.025, 23.17], [9.127, 3.551, 16.976], [1.653, 4.69, 20.845], [6.948, 9.943, 24.275], [10.416, 2.277, 19.322], [1.696, 2.025, 23.164], [6.804, 3.392, 20.599], [1.7, 8.651, 24.641], [8.696, 3.401, 24.636], [-0.058, 3.431, 22.679], [10.22, 3.762, 20.58], [1.655, 6.152, 19.433], [1.167, 1.29, 15.334], [0.582, 7.861, 18.814], [6.945, 3.434, 22.684], [6.947, 0.91, 22.886], [8.699, 8.652, 24.649], [5.282, 4.676, 20.119], [6.115, 5.523, 10.124], [6.945, 4.69, 24.268], [7.106, 8.803, 20.477], [8.681, 0.885, 19.372], [6.895, 0.006, 19.59], [8.702, 0.594, 24.697], [5.073, 6.041, 18.531], [1.617, 7.463, 21.03], [3.138, 4.844, 18.841], [1.388, 4.806, 17.018], [9.835, 1.071, 14.761], [3.456, 8.683, 22.69], [6.601, 6.989, 19.477], [8.698, 7.279, 23.177], [8.483, 6.908, 10.317], [5.436, 7.904, 15.084], [3.45, 8.234, 15.521], [1.453, 9.978, 20.894], [8.71, 0.282, 17.265], [9.481, 8.456, 11.389], [2.443, 0.331, 14.058], [5.189, 8.407, 21.017], [8.433, 9.706, 10.206], [6.675, 0.864, 11.806], [5.993, 9.733, 15.383], [2.052, 8.915, 14.27], [3.518, 7.246, 19.16], [8.549, 8.436, 18.763], [-0.037, 8.856, 20.5], [8.048, 0.205, 15.355], [3.263, 2.429, 18.857], [-0.0, 10.24, 18.865], [3.554, 2.713, 15.671], [3.783, 8.328, 12.733], [5.219, 3.719, 15.121], [2.801, 3.522, 17.349], [5.209, 2.328, 13.494], [10.007, 5.069, 16.007], [5.572, 7.17, 16.882]]}, "run_times": ["melt and quench of 2 cells with the learned potential PET-MAD, 64 runs (169 atoms): 2,143 to 4,948 s each on 4 vCPUs (AMD EPYC, Intel Xeon).", "r²SCAN relaxation, 128 runs (169 atoms): 543 to 2,041 s each on 16 vCPUs (AMD EPYC, Intel Xeon).", "HSE06 single point, 4 runs (169 atoms): 779 to 1,603 s each on 16 vCPUs (AMD EPYC)."]}